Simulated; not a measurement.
{"formula": "MgZnSe2", "space_group": "P-4m2", "property": "a dopant's or impurity's charge states, levels and formation energy", "of": {"defect": "Mo on Zn's site"}, "series": ["Guests on Zn's site in MgZnSe2 (P-4m2)", "Mo on Zn's site in different crystals"], "results": {"r²SCAN+rVV10": {"method": {"name": "r²SCAN+rVV10 supercell at one k-point, searched from several starting structures in PBEsol, corrected for its size, and set against HSE06's band edges, with the energies of the states that are stable or nearly so from a larger supercell of 96 atoms", "program": "VASP 6.6.1 for the supercells and the alignment of the band edges, and our DFT code for the host's permittivities, gap in HSE06 and competing phases, with our own scripts for the search, the relaxations and the size correction", "known_error": "As it's run here, against 33 measured levels of 4d and 5d metals on a site (21 in Si or Ge), this method was 0.18 eV off on average, or 14% of the gap (35% at worst), and mostly too high, where guessing mid-gap is 26% off. Any that it didn't find in the gap (5) count as at its edge. That passed our mark. The tests of the method as it's run here weren't blind: the calculation, and our rules for which values count, were refined after results on those cases had been seen, though nothing was fitted to them. Formation energies were checked only for 8 interstitial 3d metals in Si, and were 0.43 eV (16%) from measured ones on average, and mostly too low.", "formation_energies": "They are VASP's, all lowered by 0.02 eV, which is our DFT code's difference from it on single points at a charge of +1, each with its own elements. That is because VASP's PAW files here are lighter."}, "values": {"host_band_gap_in_HSE06_eV": 2.94, "stable_charges": [2, 1, 0, -1], "transition_levels": [{"charges": "+2/+1", "above_valence_band_eV": 1.04, "below_conduction_band_eV": 1.9}, {"charges": "+1/0", "above_valence_band_eV": 1.75, "below_conduction_band_eV": 1.19}, {"charges": "0/-1", "above_valence_band_eV": 2.63, "below_conduction_band_eV": 0.32}], "formation_energy_with_fermi_level_at_valence_band_top_eV": {"+3": 0.46, "+2": -0.02, "+1": 1.03, "0": 2.78, "-1": 5.41}, "formation_energy_with_fermi_level_in_mid_gap_eV": 2.5, "growth_for_these_energies": {"favours_the_defect": "most", "chemical_potentials_from_elements_at_0_K_eV": {"Mo": 0.0, "Zn": -0.53}, "in_equilibrium_with": ["the phases into which the crystal would decompose, in its place", "elemental Mo", "solid MoSe₂ from the Materials Project", "solid ZnSe from the Materials Project"]}, "unpaired_electrons": {"+2": 2, "+1": 3, "0": 4, "-1": 5}}, "bader_charges": {"method": "Bader's partition of r²SCAN+rVV10's density in our DFT code, on VASP's structures and spins, in units of e. They are usually much smaller than formal charges.", "by_the_cell's_charge": {"+2": {"guest": 1.31, "atom_that_it_replaces": 0.85, "nearest_neighbours": [{"element": "Se", "count": 4, "mean_charge": -1.06, "in_the_perfect_crystal": -1.25}]}, "+1": {"guest": 1.19, "atom_that_it_replaces": 0.85, "nearest_neighbours": [{"element": "Se", "count": 4, "mean_charge": -1.18, "in_the_perfect_crystal": -1.25}]}, "0": {"guest": 0.97, "atom_that_it_replaces": 0.85, "nearest_neighbours": [{"element": "Se", "count": 4, "mean_charge": -1.29, "in_the_perfect_crystal": -1.25}]}, "−1": {"guest": 0.6, "atom_that_it_replaces": 0.85, "nearest_neighbours": [{"element": "Se", "count": 4, "mean_charge": -1.35, "in_the_perfect_crystal": -1.25}]}}}, "second_code": {"method": "Our DFT code repeated the stable states in r²SCAN+rVV10 as single points on VASP's structures and spins, with its own PAW files and its own energies of the elements. It then searched each for a lower electronic state, with the spin free and the atoms held. The structures, the band edges, any change in a larger supercell and any hydrogen-like estimate are taken from the first calculation, so those aren't checked.", "levels_above_valence_band": {"(+2/+1)": {"VASP_eV": 1.04, "dft_eV": 1.04, "difference_as_percent_of_the_gap": -0.3}, "(+1/0)": {"VASP_eV": 1.75, "dft_eV": 1.75, "difference_as_percent_of_the_gap": -0.1}, "(0/−1)": {"VASP_eV": 2.63, "dft_eV": 2.64, "difference_as_percent_of_the_gap": 0.4}}, "formation_energy_from_the_elements_in_mid_gap": {"VASP_eV": 3.04, "dft_eV": 3.03, "difference_as_percent": -0.6}, "search_by_charge": {"+2": "It found no state more than 0.05 eV lower.", "+1": "It found no state more than 0.05 eV lower.", "0": "It found no state more than 0.05 eV lower.", "−1": "It found no state more than 0.05 eV lower."}}}, "HSE06": {"method": {"name": "HSE06 supercell at one k-point, with the atoms relaxed from where r²SCAN+rVV10 left them after a search in PBEsol, and corrected for its size, with r²SCAN+rVV10's changes of energy in a larger supercell of 96 atoms", "program": "Our DFT code, after the semilocal runs in VASP 6.6.1, with our own scripts for the search, the relaxations and the size correction", "known_error": "As it's run here, against 33 measured levels of 4d and 5d metals on a site (21 in Si or Ge), this method was 0.12 eV off on average, or 10% of the gap (32% at worst), and mostly too high, where guessing mid-gap is 26% off. Any that it didn't find in the gap (6) count as at its edge. That passed our mark. The tests of the method as it's run here weren't blind: the calculation, and our rules for which values count, were refined after results on those cases had been seen, though nothing was fitted to them."}, "values": {"host_band_gap_eV": 2.94, "stable_charges": [2, 1, 0, -1], "transition_levels": [{"charges": "+2/+1", "above_valence_band_eV": 0.9, "below_conduction_band_eV": 2.04}, {"charges": "+1/0", "above_valence_band_eV": 1.64, "below_conduction_band_eV": 1.3}, {"charges": "0/-1", "above_valence_band_eV": 2.7, "below_conduction_band_eV": 0.24}], "capture_of_a_carrier": {"charge_before": 0, "captures": "hole", "zero_phonon_line_eV": 1.64, "relaxation_energy_eV": 0.42, "mean_phonon_energy_meV": 26, "huang_rhys_factor": 15.9, "classical_barrier_to_nonradiative_capture_eV": 0.89, "emission_peak_if_radiative_eV": 1.22, "emission_width_at_300_K_eV": 0.36}}}, "DD-RSH-CAM": {"method": {"name": "DD-RSH-CAM supercell at one k-point, with the atoms relaxed from where r²SCAN+rVV10 left them after a search in PBEsol, and corrected for its size, with r²SCAN+rVV10's changes of energy in a larger supercell of 96 atoms", "program": "Our DFT code, after the semilocal runs in VASP 6.6.1, with our own scripts for the search, the relaxations and the size correction", "known_error": "As it's run here, against 31 measured levels of 4d and 5d metals on a site (21 in Si or Ge), this method was 0.17 eV off on average, or 13% of the gap (32% at worst), and mostly too high, where guessing mid-gap is 25% off. Any that it didn't find in the gap (6) count as at its edge. That passed our mark. It gave no value for 2 more. The tests of the method as it's run here weren't blind: the calculation, and our rules for which values count, were refined after results on those cases had been seen, though nothing was fitted to them."}, "values": {"host_band_gap_eV": 3.75, "stable_charges": [2, 1, 0, -1], "transition_levels": [{"charges": "+2/+1", "above_valence_band_eV": 1.11, "below_conduction_band_eV": 2.64}, {"charges": "+1/0", "above_valence_band_eV": 1.95, "below_conduction_band_eV": 1.8}, {"charges": "0/-1", "above_valence_band_eV": 3.14, "below_conduction_band_eV": 0.62}], "capture_of_a_carrier": {"charge_before": 0, "captures": "hole", "zero_phonon_line_eV": 1.95, "relaxation_energy_eV": 0.46, "mean_phonon_energy_meV": 26, "huang_rhys_factor": 17.4, "classical_barrier_to_nonradiative_capture_eV": 1.22, "emission_peak_if_radiative_eV": 1.49, "emission_width_at_300_K_eV": 0.38}}}}, "formation_energy_from_the_elements_in_mid_gap": {"about": "The guest comes from its element at 0 K, and any atom that it replaces returns to its own, so no compound limits their chemical potentials. The Fermi level is in the middle of HSE06's gap, and each method has its own lowest charge there. The elements have r²SCAN's structures and magnetic orders in each method, but for weak moments and moves worth under 0.05 eV, and any change that r²SCAN found in a larger supercell is added in each. Unless it's noted otherwise, the r²SCAN and rev-vdW-DF2 values are VASP's, shifted by our DFT code's difference from it on single points in r²SCAN. The HSE06 value comes from the same code and supercells as its levels, with no dispersion forces. The rev-vdW-DF2 value comes from single points in VASP on r²SCAN's structures and spins, at each charge within 0.5 eV of the lowest in r²SCAN. HSE06's and rev-vdW-DF2's formation energies haven't been checked against measurements. HSE06's value rests on elemental Mo, and a hybrid is poorly suited to a metal with partly filled d bands.", "r²SCAN+rVV10": {"program": "VASP, shifted towards our DFT code", "charge": 1, "energy_eV": 3.03}, "HSE06": {"program": "our DFT code", "charge": 1, "energy_eV": 2.94, "by_charge_with_fermi_level_at_valence_band_top_eV": {"+2": 0.57, "+1": 1.47, "0": 3.11, "−1": 5.81}}, "rev-vdW-DF2": {"program": "VASP, shifted towards our DFT code", "charge": 1, "energy_eV": 3.44}, "agreement": {"on_the_sign": "they agree", "spread_eV": 0.5, "spread_as_percent_of_the_mean_size": 16}}, "explaining_quantities": {"about": "These are for the first supercell, and the charges that came out stable, except those whose energy is only an estimate. Each functional relaxes from the last one's structure, and stops once it's predicted to gain under 8 meV more (16 in r²SCAN, after its first step), so distances may be a few hundredths of an Å off its own minimum, or still the last one's. One k-point can split bonds that should be equal, by as much as 6% for a soft centre in a narrow gap, and so a splitting of that size doesn't show a real distortion. A guest's move off its site may be false too. Orbitals are Kohn–Sham ones at the supercell's one k-point, which misses the band edges, and count from that functional's own valence-band top with no correction for the cell's charge, so they aren't transition levels. The nearest atoms needn't all be bonded.", "host_band_edges_on_r²SCAN+rVV10's_structure_with_the_mean_potentials_aligned": {"r²SCAN+rVV10": {"valence_band_top_eV": 0.0, "conduction_band_bottom_eV": 2.42}, "HSE06": {"valence_band_top_eV": -0.35, "conduction_band_bottom_eV": 2.6}}, "host_static_permittivity_in_r²SCAN_principal_values": [7.8, 8.1, 8.1], "r²SCAN+rVV10": {"moments_and_shares": "within VASP's atomic spheres", "nearest_atoms_of_the_replaced_atom_Å": {"Se": [2.47, 2.47, 2.47, 2.47]}, "by_charge": {"+2": {"nearest_atoms_Å": {"Se": [2.45, 2.45, 2.46, 2.46]}, "guest_off_its_site_Å": 0.01, "largest_move_of_a_host_atom_Å": 0.18, "the_cell's_moment_μB": 2, "moment_on_the_guest_μB": 1.68, "highest_filled_orbital": {"eV": -0.01, "percent_on_the_guest": 54}, "lowest_empty_orbital": {"eV": 1.46, "percent_on_the_guest": 67}}, "+1": {"nearest_atoms_Å": {"Se": [2.53, 2.53, 2.54, 2.55]}, "guest_off_its_site_Å": 0.13, "largest_move_of_a_host_atom_Å": 0.22, "the_cell's_moment_μB": 3, "moment_on_the_guest_μB": 2.44, "highest_filled_orbital": {"eV": 1.05, "percent_on_the_guest": 64}, "lowest_empty_orbital": {"eV": 1.68, "percent_on_the_guest": 70}}, "0": {"nearest_atoms_Å": {"Se": [2.61, 2.61, 2.61, 2.61]}, "guest_off_its_site_Å": 0.03, "largest_move_of_a_host_atom_Å": 0.23, "the_cell's_moment_μB": 4, "moment_on_the_guest_μB": 3.12, "highest_filled_orbital": {"eV": 1.55, "percent_on_the_guest": 70}, "lowest_empty_orbital": {"eV": 2.17, "percent_on_the_guest": 73}}, "-1": {"nearest_atoms_Å": {"Se": [2.61, 2.61, 2.78, 2.79]}, "guest_off_its_site_Å": 0.54, "largest_move_of_a_host_atom_Å": 0.41, "the_cell's_moment_μB": 5, "moment_on_the_guest_μB": 3.61, "highest_filled_orbital": {"eV": 1.92, "percent_on_the_guest": 68}, "lowest_empty_orbital": {"eV": 3.42, "percent_on_the_guest": 8}}}}, "HSE06": {"moments_and_shares": "Hirshfeld's and Voronoi's, in our DFT code", "nearest_atoms_of_the_replaced_atom_Å": {"Se": [2.47, 2.47, 2.47, 2.47]}, "by_charge": {"+2": {"nearest_atoms_Å": {"Se": [2.43, 2.43, 2.43, 2.43]}, "guest_off_its_site_Å": 0.01, "largest_move_of_a_host_atom_Å": 0.17, "the_cell's_moment_μB": 2, "moment_on_the_guest_μB": 1.64, "highest_filled_orbital": {"eV": -0.15, "percent_on_the_guest": 27}, "lowest_empty_orbital": {"eV": 2.1, "percent_on_the_guest": 50}}, "+1": {"nearest_atoms_Å": {"Se": [2.5, 2.5, 2.51, 2.52]}, "guest_off_its_site_Å": 0.14, "largest_move_of_a_host_atom_Å": 0.21, "the_cell's_moment_μB": 3, "moment_on_the_guest_μB": 2.45, "highest_filled_orbital": {"eV": 0.9, "percent_on_the_guest": 45}, "lowest_empty_orbital": {"eV": 2.36, "percent_on_the_guest": 54}}, "0": {"nearest_atoms_Å": {"Se": [2.58, 2.58, 2.59, 2.59]}, "guest_off_its_site_Å": 0.04, "largest_move_of_a_host_atom_Å": 0.21, "the_cell's_moment_μB": 4, "moment_on_the_guest_μB": 3.23, "highest_filled_orbital": {"eV": 1.44, "percent_on_the_guest": 52}, "lowest_empty_orbital": {"eV": 2.91, "percent_on_the_guest": 53}}, "-1": {"nearest_atoms_Å": {"Se": [2.57, 2.57, 2.74, 2.74]}, "guest_off_its_site_Å": 0.51, "largest_move_of_a_host_atom_Å": 0.36, "the_cell's_moment_μB": 5, "moment_on_the_guest_μB": 3.85, "highest_filled_orbital": {"eV": 2.1, "percent_on_the_guest": 51}, "lowest_empty_orbital": {"eV": 4.02, "percent_on_the_guest": 4}}}}, "DD-RSH-CAM": {"moments_and_shares": "Hirshfeld's and Voronoi's, in our DFT code", "nearest_atoms_of_the_replaced_atom_Å": {"Se": [2.48, 2.48, 2.48, 2.48]}, "by_charge": {"+2": {"nearest_atoms_Å": {"Se": [2.43, 2.43, 2.43, 2.43]}, "guest_off_its_site_Å": 0.01, "largest_move_of_a_host_atom_Å": 0.17, "the_cell's_moment_μB": 2, "moment_on_the_guest_μB": 1.72, "highest_filled_orbital": {"eV": -0.29, "percent_on_the_guest": 9}, "lowest_empty_orbital": {"eV": 2.75, "percent_on_the_guest": 49}}, "+1": {"nearest_atoms_Å": {"Se": [2.5, 2.51, 2.52, 2.52]}, "guest_off_its_site_Å": 0.17, "largest_move_of_a_host_atom_Å": 0.21, "the_cell's_moment_μB": 3, "moment_on_the_guest_μB": 2.53, "highest_filled_orbital": {"eV": 0.7, "percent_on_the_guest": 38}, "lowest_empty_orbital": {"eV": 3.09, "percent_on_the_guest": 54}}, "0": {"nearest_atoms_Å": {"Se": [2.59, 2.59, 2.59, 2.6]}, "guest_off_its_site_Å": 0.04, "largest_move_of_a_host_atom_Å": 0.21, "the_cell's_moment_μB": 4, "moment_on_the_guest_μB": 3.32, "highest_filled_orbital": {"eV": 1.33, "percent_on_the_guest": 48}, "lowest_empty_orbital": {"eV": 3.69, "percent_on_the_guest": 53}}, "-1": {"nearest_atoms_Å": {"Se": [2.6, 2.6, 2.75, 2.75]}, "guest_off_its_site_Å": 0.48, "largest_move_of_a_host_atom_Å": 0.37, "the_cell's_moment_μB": 5, "moment_on_the_guest_μB": 3.98, "highest_filled_orbital": {"eV": 2.2, "percent_on_the_guest": 53}, "lowest_empty_orbital": {"eV": 4.85, "percent_on_the_guest": 2}}}}}, "structure": {"host": {"relaxed_in": "r²SCAN+rVV10", "relaxed_by": "our DFT code", "cell": {"a": 4.081, "c": 5.816}, "sites": [["Mg", "1a", 0, 0, 0], ["Zn", "1c", 0.5, 0.5, 0.5], ["Se", "2g", 0, 0.5, 0.2628]], "starting_structure": "an ordered model of a disordered alloy, made by putting other elements into a structure from the Materials Project or the Crystallography Open Database and relaxing it with the learned potential PET-OMat"}, "defect_in_r²SCAN+rVV10": {"supercell_vectors_Å": [[-4.081, -8.161, -5.816], [4.081, -8.161, 5.816], [-8.161, 4.081, 5.816]], "the_16_nearest_atoms_from_the_guest_by_charge_Å": {"+2": [["Se", 2.05, 0.01, -1.35], ["Se", -0.01, -2.06, 1.34], ["Se", -2.04, 0.0, -1.37], ["Se", 0.0, 2.05, 1.35], ["Mg", 2.1, -2.03, 2.94], ["Mg", 2.1, 2.02, 2.95], ["Mg", 2.03, -2.09, -2.96], ["Mg", -2.1, 2.02, 2.96], ["Mg", -2.11, -2.04, 2.95], ["Mg", -2.01, -2.1, -2.98], ["Mg", -2.02, 2.11, -2.97], ["Mg", 2.04, 2.11, -2.96], ["Zn", -4.19, 0.0, 0.09], ["Zn", 0.02, 4.21, -0.11], ["Zn", 4.21, 0.0, 0.11], ["Zn", 0.0, -4.21, -0.12]], "+1": [["Se", 0.01, 2.06, 1.47], ["Se", -0.01, -2.06, 1.47], ["Se", 2.24, 0.02, -1.19], ["Se", -2.24, 0.0, -1.22], ["Mg", 2.07, -2.04, -2.76], ["Mg", -2.05, 2.06, -2.8], ["Mg", -2.06, -2.06, -2.8], ["Mg", 2.08, 2.08, -2.78], ["Zn", 0.03, -4.16, 0.06], ["Zn", -0.02, 4.16, 0.06], ["Mg", -2.06, 2.01, 3.04], ["Mg", 2.08, -2.02, 3.02], ["Mg", 2.09, 2.01, 3.03], ["Mg", -2.08, -2.03, 3.04], ["Zn", -4.27, 0.0, 0.21], ["Zn", 4.3, 0.0, 0.2]], "0": [["Se", -0.02, 2.23, 1.34], ["Se", 2.26, 0.02, -1.29], ["Se", -2.26, 0.02, -1.3], ["Se", 0.0, -2.24, 1.34], ["Mg", 2.05, -2.02, -2.8], ["Mg", -2.07, -2.02, -2.83], ["Mg", 2.02, 2.03, 2.86], ["Mg", -2.04, 2.05, -2.85], ["Mg", 2.04, -2.04, 2.85], ["Mg", 2.07, 2.06, -2.82], ["Mg", -2.05, 2.04, 2.89], ["Mg", -2.03, -2.06, 2.89], ["Zn", 0.04, -4.25, -0.03], ["Zn", -0.05, 4.25, -0.02], ["Zn", -4.27, 0.01, 0.09], ["Zn", 4.29, 0.0, 0.07]], "-1": [["Se", 2.45, 0.03, -0.92], ["Se", -2.44, 0.01, -0.93], ["Se", 0.02, -2.04, 1.89], ["Se", -0.02, 2.05, 1.89], ["Mg", 1.96, -1.99, -2.3], ["Mg", -2.0, 2.03, -2.34], ["Mg", -2.03, -2.02, -2.33], ["Mg", 2.01, 2.03, -2.35], ["Zn", 0.04, -4.08, 0.58], ["Zn", -0.06, 4.09, 0.58], ["Zn", -4.29, 0.0, 0.61], ["Zn", 4.3, 0.0, 0.62], ["Se", -0.03, -2.04, -3.91], ["Se", 0.01, 2.05, -3.92], ["Mg", -1.99, -2.04, 3.41], ["Mg", 1.99, 2.04, 3.41]]}}}, "notes": {"on all the methods": ["Charges from +4 to −4 were calculated, in a supercell of 48 atoms whose images lie 10.8 Å apart. There, at one mean-value k-point, away from Γ, VASP relaxed 72 defect structures with PBEsol, and then, with r²SCAN+rVV10, the best at each charge that the defect held. A relaxation stops, often at its first step in the second functional, once it is predicted to gain under 4 meV more in the first or 8 meV in the second (16 after its first step), and that gain is counted. One that runs out of steps may have up to 50 meV left. The size correction (after Kumagai and Oba) uses a static permittivity of 7.8 to 8.1 by axis. Of the structures in PBEsol, 20 began from random distortions, at charges of +3, +2, +1, 0 and −1. Where PBEsol left other forms near the best there, the lowest few were relaxed in r²SCAN+rVV10 too. Last, five in PBEsol began from the best structure of a nearby charge. That stage, with its finds carried to nearby charges, lowered the first supercell's own state by 0.67 eV at 0.", "Only the nearest neighbours are listed, so longer bonds may be left out.", "Every value leaves out spin–orbit coupling, which in r²SCAN+rVV10 narrows the host's gap by 0.12 eV (5%).", "The host was relaxed with its symmetry kept. On a coarser k-mesh that both codes took, VASP's gap with the supercell's PAW files differs from our DFT code's in HSE06 by −0.015 eV (−0.5%), and in DD-RSH-CAM by −0.023 eV (−0.6%).", "DD-RSH-CAM's share of exact exchange comes from the electronic permittivity in r²SCAN, and wasn't made self-consistent. Fitted to the screening in the random-phase approximation on r²SCAN's bands, its inverse range is 1.19 Å⁻¹.", "The search can still miss a lower structure. In 91 settled defects of a random sample, twelve further random starting structures at each charge that they held lowered the least energy at some Fermi level by over 0.1 eV in 11, in r²SCAN's first supercell. The median of those falls was 0.4 eV (17% of the gap), and the largest 1.9 eV. Counting unstable charges too, 27 of 424 states fell by over 0.1 eV. This record's values include no such further random structures.", "To scale any error here, 0.1 eV is 3.4% of this crystal's gap in HSE06. The tests and other runs of ours that the methods' notes cite mostly used earlier builds of the programs."], "on r²SCAN+rVV10": ["Aligned by the mean electrostatic potential, HSE06's valence-band top lies 0.35 eV below r²SCAN+rVV10's, and its conduction-band bottom 0.18 eV above r²SCAN+rVV10's, whose gap is 2.42 eV with the supercell's settings. Unless it is said below, a deep level stays put while those edges move, so its depth changes by that edge's shift.", "With r²SCAN+rVV10, VASP also relaxed the states that are stable or nearly so in a larger supercell, of 96 atoms whose images lie 14.2 Å apart, and corrected them likewise. That changed their energies by +0.04 eV at +2, +0.03 eV at +1, −0.02 eV at 0 and −0.02 eV at −1. The results include those changes, while the structures and the relaxation that follows a capture are the first cell's. Any other charge takes the change of the nearest one that was repeated. Counting from the valence-band top, the first cell alone gave (+2/+1) at 1.06 eV; (+1/0) at 1.80 eV; (0/−1) at 2.63 eV.", "At a charge of +2, with two unpaired electrons and 95% of the atoms' spin on one Mo, it has 4 Se at 2.45 Å, where Zn had 4 Se at 2.46 Å. At a charge of +1, with three unpaired electrons and 94% of the atoms' spin on one Mo, it has 4 Se at 2.54 Å, where Zn had 4 Se at 2.46 Å. At a charge of 0, with four unpaired electrons and 95% of the atoms' spin on one Mo, it has 4 Se at 2.61 Å, where Zn had 4 Se at 2.46 Å. At a charge of −1, with five unpaired electrons and 94% of the atoms' spin on one Mo, it has 4 Se at 2.61 to 2.79 Å, where Zn had 4 Se at 2.46 Å, and lies 0.5 Å off the site.", "These energies put the crystal 29 meV per atom above its competing phases of other formulas, which is within the functional's error, so it is taken as level with them, which narrows the chemical potentials' range or fixes them.", "Of that relaxation, 0.12 eV is the correction for the cell's size, mostly for the ions' polarisation beyond it. The motion and its forces are only those within the cell. By the forces that set off that motion, the phonons' mean energy is 25 meV, and so the Huang–Rhys factor is 18. That makes the band 0.25 eV wide at half its height in the cold, and 0.37 eV at 300 K. The two states' parabolas cross 0.95 eV up, which is the classical barrier to capture without light. Any error in HSE06's gap passes into these energies. Stiff modes rule the phonons' mean energy, so the Huang–Rhys factor is a lower bound. This isn't the light of a transition within Mo's own d or f shells, which wasn't calculated. In our tests of an earlier version of this method in GaN, emission peaks were 0.15 to 0.9 eV too low, or 4 to 26% of its gap.", "Where Mo has a partly filled d or f shell, its levels are less sure, since r²SCAN misplaces such a shell.", "With the Fermi level at the valence-band top, the formation energy is 1.23 eV at a charge of +4, 9.37 eV at −2, 13.03 eV at −3 and 17.49 eV at −4. By these runs those charges are never stable, and in a larger cell the defect may not keep them.", "With the Fermi level less than 0.01 eV above the valence-band top its energy is below zero, so it would form until it had pushed the Fermi level back.", "The size correction reaches 2.4 eV in the first supercell, so the energy at a charge of +3 is less sure. HSE06 often makes so wide a gap too narrow, by a few tenths of an eV or, in the widest, by over 2 eV, so levels may lie further from one edge or both than is given, and one just inside the true gap may be missed. The edges' error also passes into the formation energies of charged states, and of those with a shallow or localised carrier.", "The chemical potentials rest on energies at 0 K in r²SCAN+rVV10, by our DFT code, of the elements, the host and any competing phases, each relaxed within its symmetry and searched for lower magnetic states in small cells. Those phases were picked from lists of known and predicted crystals by earlier calculations and learned potentials' estimates, so one may have been missed. Unmeasured cells that seem to be only the host with a little of the guest weren't counted."], "on HSE06": ["Our DFT code then relaxed the perfect cell and ten of the defect's structures in HSE06, on the same lattice but without dispersion forces. The perfect cell's atoms moved by up to 0.01 Å, which gained 0.00 eV, and the defect's structures were given the same moves beforehand. The valence-band top and the gap of 2.94 eV are HSE06's by our DFT code for the crystal's own cell, whose atoms were relaxed likewise, but on a k-mesh and with its symmetry kept. That hardly changed the gap.", "At each structure's end our DFT code searched for a lower electronic state, with the net spin free. The atoms were held in that search, so it can miss a state that is lower only once they have moved. For the states that count it found none more than 0.03 eV lower.", "With r²SCAN+rVV10, VASP also relaxed the states that are stable or nearly so in a larger supercell, of 96 atoms whose images lie 14.2 Å apart, and corrected them likewise. That changed their energies by +0.04 eV at +2, +0.03 eV at +1, −0.02 eV at 0 and −0.02 eV at −1. HSE06 wasn't run in that cell, and its energies at those charges are given the same changes. Any other charge takes the change of the nearest one that was repeated.", "As the Fermi level rises through the gap, the defect's charge goes from +2 to +1, then 0, then −1. (+2/+1) lies 0.90 eV above the valence-band top and 2.04 eV below the conduction-band bottom. (+1/0) lies 1.64 eV above the valence-band top and 1.30 eV below the conduction-band bottom. (0/−1) lies 2.70 eV above the valence-band top and 0.24 eV below the conduction-band bottom.", "At a charge of +2, with two unpaired electrons and 82% of the atoms' spin on one Mo, it has 4 Se at 2.43 Å, where Zn had 4 Se at 2.47 Å. At a charge of +1, with three unpaired electrons and 82% of the atoms' spin on one Mo, it has 4 Se at 2.51 Å, where Zn had 4 Se at 2.47 Å. At a charge of 0, with four unpaired electrons and 81% of the atoms' spin on one Mo, it has 4 Se at 2.59 Å, where Zn had 4 Se at 2.47 Å. At a charge of −1, with five unpaired electrons and 77% of the atoms' spin on one Mo, it has 4 Se at 2.57 to 2.74 Å, where Zn had 4 Se at 2.47 Å, and lies 0.5 Å off the site.", "The defect's own relaxation in HSE06 gained 0.05 eV at +4, 0.01 eV at +3, 0.02 eV at +2, 0.02 eV at +1, 0.02 eV at 0, 0.01 eV at −1, 0.02 eV at −2, 0.06 eV at −3 and 0.02 eV at −4.", "At a charge of 0 the defect can capture a hole from the valence-band top, which frees 1.64 eV. The atoms then move, by 3.3 amu^½ Å in mass-weighted distance, and give 0.42 eV to phonons, so the emission peaks at 1.22 eV. Of that relaxation, 0.12 eV is the correction for the cell's size, mostly for the ions' polarisation beyond it. The motion and its forces are only those within the cell. By the forces that set off that motion, the phonons' mean energy is 26 meV, and so the Huang–Rhys factor is 16. That makes the band 0.25 eV wide at half its height in the cold, and 0.36 eV at 300 K. The two states' parabolas cross 0.89 eV up, which is the classical barrier to capture without light. Any error in HSE06's gap passes into these energies. Stiff modes rule the phonons' mean energy, so the Huang–Rhys factor is a lower bound. This isn't the light of a transition within Mo's own d or f shells, which wasn't calculated. This hybrid's light, as it's calculated here, wasn't checked against measurement.", "Where Mo has a partly filled d or f shell, its levels are less sure, since its starting structures and spins come from semilocal functionals, and a hybrid too can misplace such a shell.", "HSE06 often makes so wide a gap too narrow, by a few tenths of an eV or, in the widest, by over 2 eV, so levels may lie further from one edge or both than is given, and one just inside the true gap may be missed."], "on DD-RSH-CAM": ["Our DFT code then relaxed the perfect cell and ten of the defect's structures in DD-RSH-CAM, on the same lattice but without dispersion forces. The perfect cell's atoms moved by up to 0.02 Å, which gained 0.04 eV, and the defect's structures were given the same moves beforehand. The valence-band top and the gap of 3.75 eV are DD-RSH-CAM's by our DFT code for the crystal's own cell, whose atoms were relaxed likewise, but on a k-mesh and with its symmetry kept. That widened the gap by 0.01 eV. DD-RSH-CAM's share of exact exchange falls from 100% at short range to 19% at long range, which is the inverse of the crystal's electronic permittivity, and is half way between at 0.4 Å.", "At each structure's end our DFT code searched for a lower electronic state, with the net spin free. The atoms were held in that search, so it can miss a state that is lower only once they have moved. For the states that count it found none more than 0.03 eV lower.", "With r²SCAN+rVV10, VASP also relaxed the states that are stable or nearly so in a larger supercell, of 96 atoms whose images lie 14.2 Å apart, and corrected them likewise. That changed their energies by +0.04 eV at +2, +0.03 eV at +1, −0.02 eV at 0 and −0.02 eV at −1. DD-RSH-CAM wasn't run in that cell, and its energies at those charges are given the same changes. Any other charge takes the change of the nearest one that was repeated.", "As the Fermi level rises through the gap, the defect's charge goes from +2 to +1, then 0, then −1. (+2/+1) lies 1.11 eV above the valence-band top and 2.64 eV below the conduction-band bottom. (+1/0) lies 1.95 eV above the valence-band top and 1.80 eV below the conduction-band bottom. (0/−1) lies 3.14 eV above the valence-band top and 0.62 eV below the conduction-band bottom.", "That puts (+2/+1) 1.90 eV, (+1/0) 1.19 eV and (0/−1) 0.32 eV below HSE06's conduction-band bottom.", "At a charge of +2, with two unpaired electrons and 86% of the atoms' spin on one Mo, it has 4 Se at 2.43 Å, where Zn had 4 Se at 2.47 Å. At a charge of +1, with three unpaired electrons and 84% of the atoms' spin on one Mo, it has 4 Se at 2.51 Å, where Zn had 4 Se at 2.47 Å. At a charge of 0, with four unpaired electrons and 83% of the atoms' spin on one Mo, it has 4 Se at 2.59 Å, where Zn had 4 Se at 2.47 Å. At a charge of −1, with five unpaired electrons and 80% of the atoms' spin on one Mo, it has 4 Se at 2.60 to 2.75 Å, where Zn had 4 Se at 2.47 Å, and lies 0.5 Å off the site.", "The defect's own relaxation in DD-RSH-CAM gained 0.11 eV at +4, 0.04 eV at +3, 0.04 eV at +2, 0.03 eV at +1, 0.02 eV at 0, 0.03 eV at −1, 0.03 eV at −2, 0.07 eV at −3 and 0.07 eV at −4.", "At a charge of 0 the defect can capture a hole from the valence-band top, which frees 1.95 eV. The atoms then move, by 3.5 amu^½ Å in mass-weighted distance, and give 0.46 eV to phonons, so the emission peaks at 1.49 eV. Of that relaxation, 0.13 eV is the correction for the cell's size, mostly for the ions' polarisation beyond it. The motion and its forces are only those within the cell. By the forces that set off that motion, the phonons' mean energy is 26 meV, and so the Huang–Rhys factor is 17. That makes the band 0.26 eV wide at half its height in the cold, and 0.38 eV at 300 K. The two states' parabolas cross 1.2 eV up, which is the classical barrier to capture without light. Any error in DD-RSH-CAM's gap passes into these energies. Stiff modes rule the phonons' mean energy, so the Huang–Rhys factor is a lower bound. This isn't the light of a transition within Mo's own d or f shells, which wasn't calculated. This hybrid's light, as it's calculated here, wasn't checked against measurement.", "Where Mo has a partly filled d or f shell, its levels are less sure, since its starting structures and spins come from semilocal functionals, and a hybrid too can misplace such a shell."]}, "run_times": ["HSE06 single point, with a search for lower states, in our DFT code, 2 runs (48 atoms): 129 to 347 s each on 8 vCPUs (AMD EPYC).", "HSE06 relaxation, with a search for lower states, in our DFT code, 11 runs (48 atoms): 86 to 1,439 s each on 8 vCPUs (AMD EPYC, Intel Xeon).", "HSE06 band edges of the host in our DFT code (4 atoms): 5 s on 16 vCPUs (AMD EPYC).", "HSE06 relaxation of the host's own cell in our DFT code (4 atoms): 27 s on 8 vCPUs (Intel Xeon).", "HSE06 band edges of the host in our DFT code (4 atoms): 19 s on 8 vCPUs (Intel Xeon).", "DD-RSH-CAM single point, with a search for lower states, in our DFT code, 2 runs (48 atoms): 221 to 473 s each on 8 vCPUs (AMD EPYC).", "DD-RSH-CAM relaxation, with a search for lower states, in our DFT code, 11 runs (48 atoms): 173 to 1,810 s each on 8 vCPUs (AMD EPYC, Intel Xeon).", "DD-RSH-CAM band edges of the host in our DFT code (4 atoms): 6 s on 16 vCPUs (AMD EPYC).", "DD-RSH-CAM relaxation of the host's own cell in our DFT code (4 atoms): 16 s on 8 vCPUs (Intel Xeon).", "DD-RSH-CAM band edges of the host in our DFT code (4 atoms): 14 s on 8 vCPUs (Intel Xeon).", "HSE06 single point of a reference in our DFT code, 2 runs (1 to 2 atoms): 11 to 15 s each on 8 vCPUs (AMD EPYC).", "r²SCAN+rVV10 single point, with a search for lower states, in our DFT code, 5 runs (48 atoms): 41 to 125 s each on 8 vCPUs (AMD EPYC).", "r²SCAN+rVV10 single point of a reference in our DFT code, 2 runs (1 to 2 atoms): 4 s each on 8 vCPUs (AMD EPYC)."]}